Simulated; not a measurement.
{"formula": "BaCuCl3", "space_group": "P2_1/c", "property": "band gap", "method": {"name": "HSE06, without phonons or spin–orbit coupling, but for the values that name the coupling", "program": "dft"}, "notes": ["The remaining notes are on the crystal's structure and ground state.", "r²SCAN binds monovalent Cu in halides too weakly against divalent Cu and the metal, by 0.3 to 0.5 eV for each Cu atom in our tests against measurement. So it makes the real CuCl, CuBr and CuI unstable, and halides with less Cu too stable."], "values": {"band_gap_eV": 4.48, "gap_type": "direct", "valence_top_at": "Γ", "conduction_bottom_at": "Γ", "least_direct_gap_eV": 4.48, "band_gap_with_spin_orbit_eV": 4.46}, "structure": {"cell": {"a": 6.359, "b": 8.508, "c": 11.396, "beta": 124.07}, "sites": [["Ba", "4e", 0.1753, 0.1137, 0.2482], ["Cu", "4e", 0.145, 0.6209, 0.0629], ["Cl", "4e", 0.0947, 0.1769, 0.9508], ["Cl", "4e", 0.3167, 0.6803, 0.9414], ["Cl", "4e", 0.3442, 0.0328, 0.7488]], "relaxed_in": "r²SCAN+rVV10", "starting_structure": "a calculated one from the Alexandria database"}, "ground_state": {"method": "r²SCAN+rVV10", "program": "dft", "energy_above_hull_meV_per_atom": 28, "band_gap_eV": 3.06, "magnetic_order": "none"}, "notes_on_the_results": {"notes": ["The gap with spin–orbit coupling is HSE06's, less the 0.02 eV that the coupling takes from the gap in r²SCAN on this structure."], "on_the_method": {"known_error": "In our tests on ten ionic halides to which it gave 4 to 6 eV, HSE06 was 1.1 to 2.6 eV narrower than the measured band gap."}}, "run_times": {"this_property": ["HSE06 single point with band energies (20 atoms, 12 k-points, bands at 6 k-points): 20 s on 16 vCPUs (AMD EPYC).", "r²SCAN single point, 2 runs (20 atoms): 11 s (24 k-points) and 24 s (72 k-points) on 4 vCPUs (Intel Xeon 6975P-C).", "r²SCAN single point with band energies, 2 runs (20 atoms, 24 k-points): 19 s (bands at 5 k-points) and 57 s (bands at 56 k-points) on 4 vCPUs.", "r²SCAN+SOC single point with band energies (20 atoms, 24 k-points, with a search for the band edges over many further k-points): 34 s on 16 vCPUs (Intel Xeon).", "Together these used 22 vCPU-minutes.", "Of these, the runs added for a study of the band edges with spin–orbit coupling (methods run: r²SCAN, r²SCAN+SOC) used 16 vCPU-minutes.", "A calculation may also rest on runs that weren't added for it."]}}